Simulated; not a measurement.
{"formula": "BaNiZn3", "space_group": "Cmcm", "property": "electric field gradients and quadrupole couplings", "method": {"name": "r²SCAN", "program": "our DFT code", "known_error": "In our tests on 74 crystals, 83 quadrupole couplings of various elements lay typically 10% from the measured ones, and within 25% four times in five, though small ones can be far off."}, "notes": ["The gradients are for atoms at rest. Vzz is the tensor's principal value of largest size. A coupling is the size of eQVzz/h, for the isotope's tabulated quadrupole moment Q (Stone, IAEA, INDC(NDS)-0833, 2021). A site's number counts its element's sites in the structure's order.", "The gradient at Ni is less sure than the known error says. In our repeats of gradients over 0.3 × 10²¹ V/m² that passed our other checks, our DFT code's and VASP's sizes differed by over a quarter at 17 of 48 sites of Ni and 12 of 44 of Ir, against 4% of all others."], "caution": "Some of these results are doubtful; see the notes after them.", "structure": {"cell": {"a": 6.577, "b": 11.478, "c": 5.184}, "sites": [["Ba", "4c", 0, 0.392, 0.25], ["Ni", "4a", 0, 0, 0], ["Zn", "4c", 0, 0.8095, 0.25], ["Zn", "8g", 0.1991, 0.1381, 0.25]], "relaxed_in": "r²SCAN", "starting_structure": "a calculated one from the Alexandria database"}, "values": {"sites": {"Ba": {"Vzz_1e21_V_per_m2": -12.5, "asymmetry": 0.32, "isotope": "137Ba", "quadrupole_coupling_size_MHz": 71.6, "highest_NQR_line_MHz": 36.4}, "Ni": {"Vzz_1e21_V_per_m2": -4.06, "asymmetry": 0.07, "isotope": "61Ni", "quadrupole_coupling_size_MHz": 15.9, "highest_NQR_line_MHz": 7.95}, "Zn1": {"Vzz_1e21_V_per_m2": -4.4, "asymmetry": 0.91, "Vzz_axis": "along b", "isotope": "67Zn", "quadrupole_coupling_size_MHz": 13.0, "highest_NQR_line_MHz": 3.49}, "Zn2": {"Vzz_1e21_V_per_m2": -6.2, "asymmetry": 0.73, "Vzz_axis": "at 34° to its shortest bond (to Ni)", "isotope": "67Zn", "quadrupole_coupling_size_MHz": 18.3, "highest_NQR_line_MHz": 5.06}}}, "ground_state": {"method": "r²SCAN", "program": "our DFT code", "energy_above_hull_meV_per_atom": 70, "magnetic_order": "none"}, "notes_on_the_results": {"notes": ["At Ba and Ni, a coarser mesh of k-points may change the gradient by up to a quarter, or by 0.04 × 10²¹ V/m² where it is small.", "Where the asymmetry is near 1, Vzz's sign and axis say little.", "The remaining notes are on the crystal's structure and ground state.", "Another structure of this formula, one from Alexandria in space group Pm-3m, lies 35 meV per atom below the crystal."]}, "run_times": {"this_property": ["Our DFT code, r²SCAN single point with electric field gradients, 2 runs (10 atoms): 13 s (960 k-points) and 26 s (2,080 k-points) on 16 vCPUs (AMD EPYC)."]}}